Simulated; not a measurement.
{"formula": "Mg2Zn3Al", "space_group": "Fmmm", "property": "relaxed structure and formation energy", "method": {"name": "r²SCAN", "program": "dft", "known_error": "On alloys and other crystals with few anions or none in our tests, it missed measured formation enthalpies by 0.05 eV per atom and volumes by 1.5% on average. Its competing phases and elements may have used any of our builds. Put on one zero, their energies agreed within 0.13 meV per atom in nine of ten, but about one magnetic run in fifty ended in another state."}, "notes": ["A learned potential took the relaxation's first steps, and DFT finished it. No distortion of lower symmetry was looked for, except any that an order of spins or orbitals brings, so the crystal may be unstable against one.", "The hull is built from a list of measured and predicted phases of these elements, in the same method. Most of those were relaxed by a learned potential and then loosely by DFT, which in a few left the potential's cell as it was.", "The states at the Fermi level are averaged over about 0.1 eV.", "A label such as Mg1 counts that element's sites, in the structure's order.", "The formation energy is relative to hcp Mg, hcp Zn and fcc Al."], "caution": "Some of these results are doubtful; see the notes after them.", "structure": {"cell": {"a": 6.156, "b": 8.776, "c": 15.131}, "sites": [["Mg", "8f", 0.25, 0.25, 0.25], ["Mg", "8g", 0.2475, 0, 0], ["Zn", "8i", 0, 0, 0.1653], ["Zn", "16m", 0, 0.2489, 0.0827], ["Al", "8i", 0, 0, 0.3333]], "relaxed_in": "r²SCAN", "before_relaxation": {"source": "a calculated one from the Alexandria database", "space_group": "Fmmm", "cell": {"a": 6.193, "b": 8.867, "c": 15.406}, "sites": [["Mg", "8f", 0.25, 0.25, 0.25], ["Mg", "8g", 0.2476, 0, 0], ["Zn", "8i", 0, 0, 0.166], ["Zn", "16m", 0, 0.2495, 0.0826], ["Al", "8i", 0, 0, 0.3333]]}}, "values": {"formation_energy_eV_per_atom": -0.054, "energy_above_hull_meV_per_atom": 73, "cohesive_energy_eV_per_atom": 1.96, "band_gap_eV": 0.0, "states_at_fermi_level_per_eV_per_atom": 0.32, "unenhanced_sommerfeld_coefficient_mJ_per_K2_per_mol_of_atoms": 0.76, "density_g_per_cm3": 4.42, "volume_Å3_per_atom": 17.03, "magnetic_order": "none", "dimensions_of_bonding": 3, "is_polar": false, "nearest_neighbours_Å": {"Zn–Zn": 2.5, "Zn–Al": 2.54, "Mg–Zn": 2.93, "Mg–Al": 2.96}, "neighbours": {"Mg1": "4 Al at 2.96 Å, 8 Zn (4 at 2.96 and 4 at 2.97 Å) and 2 Mg at 3.08 Å", "Mg2": "10 Zn (2 at 2.93, 4 at 2.94 and 4 at 2.97 Å), 2 Al at 2.96 Å and 2 Mg at 3.05 and 3.11 Å", "Zn1": "2 Zn at 2.52 Å, 3 Al (1 at 2.54 and 2 at 3.08 Å) and 6 Mg (2 at 2.93 and 4 at 2.97 Å)", "Zn2": "4 Zn (1 at 2.50, 1 at 2.52 and 2 at 3.08 Å), 1 Al at 2.54 Å and 6 Mg (2 at 2.94, 2 at 2.96 and 2 at 2.97 Å)", "Al": "5 Zn (3 at 2.54 and 2 at 3.08 Å) and 6 Mg at 2.96 Å"}, "shortest_distances_of_other_pairs_Å": {"Al–Al": 3.98}, "lowest_mixture_of_other_formulas": [{"formula": "MgZn2", "space_group": "P6_3/mmc", "share_of_atoms": 0.75, "formation_energy_eV_per_atom": -0.165, "structure_is_from": "the Materials Project"}, {"formula": "MgAl2", "space_group": "P6_3/mmc", "share_of_atoms": 0.25, "formation_energy_eV_per_atom": -0.012, "structure_is_from": "the Materials Project"}], "energy_above_that_mixture_meV_per_atom": 73}, "notes_on_the_results": {"notes": ["Another structure of this formula, one from Alexandria in space group R-3m, lies 46 meV per atom below the crystal. That structure has a formation energy of −0.100 eV per atom and 16.6 Å³ per atom, and is listed with 6 atoms in its primitive cell. On its own mesh of k-points, that structure's gap is zero in r²SCAN.", "No lower state came from starting with parallel spins."]}, "run_times": {"relaxation_and_ground_state": ["The learned potential PET-MAD, first guess at the structure, which DFT may not use (12 atoms): 15 s on 4 vCPUs (AMD EPYC).", "r²SCAN single point, 4 runs (12 atoms): from 11 s (189 k-points, light settings) to 24 s (189 k-points, spin-polarised, light settings) on 4 vCPUs (Intel Xeon), summing to 72 s.", "r²SCAN single point (12 atoms, 504 k-points): 17 s on 16 vCPUs (Intel Xeon).", "r²SCAN relaxation, 2 runs (12 atoms): 10 s (180 k-points, 6 steps) and 50 s (504 k-points, 5 steps) on 16 vCPUs (Intel Xeon).", "r²SCAN single point with band energies (12 atoms, 240 k-points, bands at 195 k-points): 19 s on 16 vCPUs (Intel Xeon).", "Together these used 31 vCPU-minutes."]}}